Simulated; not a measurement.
{"formula": "CsRh2F7", "space_group": "C2/c", "property": "spin–orbit splittings at the band edges", "method": {"name": "r²SCAN with spin–orbit coupling", "program": "dft", "known_error": "In our tests on 11 semiconductors with no atom heavier than tellurium, r²SCAN's split-off energies were typically 5% under the measured ones (in Carrier and Wei, arXiv:cond-mat/0403409), while its gaps are usually too narrow, and its spin splittings have had only one test against measurement (Sakano et al., arXiv:1205.3005)."}, "notes": ["The bands, and so the gap, were made self-consistent with spin–orbit coupling, with no atom moved.", "The crystal has an inversion, which with time reversal keeps every level twofold, so no band's spins are split.", "The remaining notes are on the crystal's structure and ground state.", "In our tests on compounds of Rh, Ir, Pd, Pt or Au with oxygen or a halogen, the gap in r²SCAN was typically 30 to 50% narrower than HSE06's, which may itself be too wide."], "values": {"r²SCAN_gap_without_the_coupling_eV": 1.32, "r²SCAN_gap_with_the_coupling_eV": 1.31, "valence_top_at": "Γ", "conduction_bottom_at": "Γ", "valence_spin_splitting_meV": 0, "valence_spin_splitting_coefficient_α_eV_Å": 0, "conduction_spin_splitting_meV": 0, "conduction_spin_splitting_coefficient_α_eV_Å": 0}, "structure": {"cell": {"a": 11.643, "b": 10.316, "c": 5.504, "beta": 116.75}, "sites": [["Cs", "4e", 0, 0.1753, 0.25], ["Rh", "8f", 0.1826, 0.3819, 0.8886], ["F", "4e", 0, 0.694, 0.25], ["F", "8f", 0.1217, 0.4658, 0.5227], ["F", "8f", 0.1475, 0.0522, 0.9831], ["F", "8f", 0.2494, 0.2251, 0.7695]], "relaxed_in": "r²SCAN", "starting_structure": "a guess, made by putting other elements into another crystal's structure, and relaxing or resizing it with learned potentials"}, "ground_state": {"method": "r²SCAN", "program": "dft", "energy_above_hull_meV_per_atom": 12, "magnetic_order": "none"}, "notes_on_the_results": {"notes": ["Without the coupling, neither edge is a threefold level that lies clear of the other bands, so no split-off energy is given."]}, "run_times": {"this_property": ["r²SCAN+SOC single point with band energies (20 atoms, 32 k-points, with a search for the band edges over many further k-points): 12 s on 16 vCPUs (AMD EPYC)."]}}